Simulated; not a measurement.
{"formula": "BaSn2S4", "space_group": "Pnma", "property": "surface energy and band edges", "of": {"face": "(1 0 1)", "termination": "half a plane of Sn, with 2 S at 0.60 Å beneath it as cut"}, "method": {"name": "r²SCAN+rVV10 on a slab, with HSE06 for the band edges that are marked so", "program": "dft", "known_error": "In our tests on ten faces, ionisation energies were on average 0.4 eV off in HSE06 and 0.8 in r²SCAN, and up to 1.1 and 1.7 too low (MgO), and seven faces' affinities 0.3 and 0.4 eV off on average, and up to 0.9 and 1.2; the surface energy is untested."}, "notes": ["The cut leaves half of one plane on each side, and a face that ends in a whole plane can have very different values.", "The cut breaks 8.3 Sn–S (2.90 to 2.96 Å) and 4.2 Ba–S (3.18 to 3.20 Å) bonds per nm², for the two new faces together.", "The slab is bare and stoichiometric. A learned potential (PET-OMat) chose its cut and starting positions, from which r²SCAN+rVV10 relaxed it, with its middle held. A reconstruction may have been missed.", "The values leave out spin–orbit coupling.", "The remaining notes are on the crystal's structure and ground state.", "The gap in r²SCAN+rVV10 is typically 20 to 30% too narrow, by our tests."], "structure": {"cell": {"a": 14.942, "b": 8.839, "c": 6.649}, "sites": [["Ba", "4c", 0.2287, 0.25, 0.4689], ["Sn", "4a", 0, 0, 0], ["Sn", "4c", 0.419, 0.25, 0.9047], ["S", "4c", 0.0642, 0.25, 0.7548], ["S", "4c", 0.4219, 0.25, 0.2621], ["S", "8d", 0.1563, 0.5375, 0.2546]], "relaxed_in": "r²SCAN+rVV10", "starting_structure": "a calculated one from the Alexandria database", "slab": {"atoms": 84, "thickness_A": 18.2, "surface_cell": {"a": 8.84, "b": 16.35, "gamma": 90.0}}}, "values": {"surface_energy_J_per_m2": 0.33, "ionisation_energy_eV": 4.84, "electron_affinity_eV": 3.32, "ionisation_energy_hse06_eV": 5.09, "electron_affinity_hse06_eV": 3.04, "gap_at_face_eV": 1.52, "tensile_surface_stress_averaged_over_directions_N_per_m": 0.2, "outer_atoms_move_out_from_slab_middle_A": {"Sn": {"least": -0.4, "greatest": -0.29}}}, "ground_state": {"method": "r²SCAN+rVV10", "program": "dft", "energy_above_hull_meV_per_atom": 102, "magnetic_order": "none"}, "run_times": {"this_property": ["The learned potential PET-OMat, first guess at the structure, which DFT may not use (28 atoms): 15 s on 4 vCPUs (AMD EPYC).", "The learned potential PET-OMat, screening and relaxations of candidate slabs, 3 runs (at most 128 atoms): from 91 s (1 face) to 10 min (13 faces) on 16 vCPUs (Intel Xeon), summing to 14 min.", "r²SCAN+rVV10 relaxation in a fixed cell, 12 runs (cell with vacuum): from 23 s (56 atoms, 2 k-points, 6 steps) to 9.8 min (168 atoms, 4 k-points, 10 steps) on 16 vCPUs, summing to 41 min.", "r²SCAN+rVV10 single point, 23 runs: from 13 s (28 atoms, 24 k-points) to 9.3 min (112 atoms, 36 k-points, cell with vacuum) on 16 vCPUs, summing to 48 min.", "r²SCAN+rVV10 single point, 2 runs (28 atoms, 4 k-points, cell with vacuum): 2.1 to 2.7 min each on 4 vCPUs (Intel Xeon).", "r²SCAN+rVV10 single point with band energies, 7 runs: from 17 s (28 atoms, 18 k-points, bands at 1 k-point) to 21 min (168 atoms, 4 k-points, bands at 12 k-points, cell with vacuum) on 16 vCPUs, summing to 40 min.", "r²SCAN+rVV10 single point with band energies (28 atoms, 8 k-points, bands at 1 k-point): 37 s on 4 vCPUs (Intel Xeon).", "HSE06 single point with band energies (28 atoms, 8 k-points, bands at 2 k-points): 35 s on 32 vCPUs (Intel Xeon).", "HSE06 single point, 3 runs (cell with vacuum): from 56 s (28 atoms, 4 k-points) to 1.9 min (56 atoms, 2 k-points) on 16 vCPUs (Intel Xeon), summing to 3.8 min.", "Together these used 40 vCPU-hours.", "These runs were for 6 cuts of its faces together."]}}